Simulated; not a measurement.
{"formula": "CuGaTe2", "space_group": "I-42d", "property": "the elastic constants, and the bulk, shear and Young's moduli", "method": {"name": "small strains, starting from the crystal as relaxed in optB88-vdW", "program": "VASP 6.6.1", "run_in": "optB88-vdW", "as_run": ["VASP strained the relaxed crystal, in optB88-vdW."], "in_general": "The cell is strained slightly along each independent direction, its atoms are relaxed, and the elastic constants are read from the stresses, in the ground state's own method and magnetic order. The moduli are Hill's means for a dense polycrystal at 0 K. They say how a perfect crystal gives at first, and nothing of when it yields or breaks. Our DFT code, VASP or ABINIT gives the forces and stresses, and our own scripts fit the constants to them. Outside our DFT code they also relax the atoms, and they correct VASP's stress for its cutoff."}, "notes": ["VASP strained the relaxed crystal, in optB88-vdW."], "structure": {"cell": {"a": 6.092, "c": 12.162}, "sites": [["Cu", "4a", 0, 0, 0], ["Ga", "4b", 0, 0, 0.5], ["Te", "8d", 0.2368, 0.25, 0.125]], "relaxed_in": "optB88-vdW", "starting_structure": "a calculated one from the Materials Project"}, "values": {"bulk_modulus_in_GPa": 48, "shear_modulus_in_GPa": 23, "Young's_modulus_in_GPa": 61}, "notes_on_the_results": {"notes": ["Elastic constants in GPa (atoms relaxed under strains of about 1%, x along a and y in the plane of a and b): C₁₁ = 68.7, C₁₂ = 39.0, C₁₃ = 38.3, C₃₃ = 67.4, C₄₄ = 31.6, C₆₆ = 32.3.", "A polycrystal, by Hill's mean: bulk modulus 48.4 GPa, shear modulus 23.5 GPa, Young's modulus 60.6 GPa, Poisson's ratio 0.29."]}, "run_times": {"this_calculation": ["The learned potential PET-OMat, finite-difference Hessian to precondition DFT's relaxation, 4 runs (8 atoms): 10 to 11 s each on 4 vCPUs (Intel Xeon), summing to 41 s.", "VASP, optB88-vdW relaxation in a fixed cell for the elastic constants, 4 runs (8 atoms, 11×11×11 k-mesh): from 8.7 min (2 steps) to 26 min (3 steps) on 16 vCPUs (AMD EPYC), summing to 65 min.", "Together these used 18 vCPU-hours."]}}